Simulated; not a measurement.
{"formula": "BaCuPaSe4", "space_group": "P2_1/m", "property": "orbital make-up of the electronic states", "method": {"name": "r²SCAN+rVV10, with Löwdin's projections of the states", "program": "our DFT code", "known_error": "In our tests on 61 crystals, our DFT code and VASP agreed within 0.05 eV on a centre and 1 point on a share nine times in ten, but another choice of orbitals often changes a share by 10 to 60% of itself, and typically moves a centre by 0.1 eV, or by 0.3 for an early metal's d and 0.7 for a metal's p."}, "notes": ["Our DFT code projects the states on free atoms' orbitals, made orthogonal by Löwdin's method, and our own script averages over energy, so counts and shares are approximate.", "A shell's centre is the mean energy of the middle 80% of its filled states, over all its element's atoms, and its marks are the means around their 10% and 90% points. Its count includes its share of the bonds, so a formally empty shell has one too.", "Energies are from the valence-band top, and states are counted down to −12 eV, or −17 for Ba 5p, Pa 6d and Se 4p. A shell may have gaps between its marks, so its centre is a mean and needn't be a level. Weight in a distant band can pull a mark far out, and the centre too.", "In reality the 5f states of Pa are much changed by spin–orbit coupling and by correlation, which are left out, so their figures are only a rough guide.", "The shares of the highest filled and the lowest empty state are means over any states that are degenerate with them. Those within 0.3 eV can differ, since a flatter band nearby can outweigh that state.", "The rest of the states lies in shells that aren't named, such as most elements' outer s, or in no orbital, as between the atoms. Most metals' empty p shells aren't projected on, so their neighbours' counts and shares take in part of that weight.", "The empty d shell of Ba is projected on for the shares, and not for the counts.", "The d shells of Ba and Pa are wide enough to take in part of the neighbours' states, so their weight in the filled states can be too high.", "These states are calculated without spin–orbit coupling, which would split Ba 5p and Se 4p.", "The remaining notes are on the crystal's structure and ground state.", "Few compounds of Pa have been made, so a missing competing phase is likelier than usual.", "r²SCAN+rVV10 puts Cu's and Ag's filled d levels too high, so such a compound's gap is typically 0.6 to 1.1 eV too narrow, and can close.", "With spin–orbit coupling a gap in r²SCAN+rVV10 is usually too narrow, so it needn't be nearer the real one than the gap without."], "values": {"filled_shells": {"Ba 5p": {"electrons_per_atom": 6.0, "centre_eV": -13.57, "lower_mark_eV": -14.1, "upper_mark_eV": -12.5}, "Cu 3d": {"electrons_per_atom": 9.6, "centre_eV": -2.63, "lower_mark_eV": -3.9, "upper_mark_eV": -1.1}, "Pa 6d": {"electrons_per_atom": 2.7, "centre_eV": null, "lower_mark_eV": null, "upper_mark_eV": -1.7}, "Pa 5f": {"electrons_per_atom": 1.7, "centre_eV": -1.71, "lower_mark_eV": -3.7, "upper_mark_eV": -0.5}, "Se 4p": {"electrons_per_atom": 4.7, "centre_eV": -3.0, "lower_mark_eV": -4.8, "upper_mark_eV": -1.1}}, "shares_within_0.3_eV_of_the_valence_band_top_percent": {"Se 4p": 56, "Pa 5f": 20, "Cu 3d": 18, "Pa 6d": 3, "Ba 5d": 1, "the rest": 3}, "shares_within_0.3_eV_of_the_conduction_band_bottom_percent": {"Pa 5f": 92, "Se 4p": 3, "Pa 6d": 2, "Ba 5d": 1, "the rest": 2}, "shares_of_the_highest_filled_state_percent": {"Se 4p": 61, "Cu 3d": 19, "Pa 5f": 16, "Pa 6d": 1, "Ba 5d": 1, "the rest": 2}, "shares_of_the_lowest_empty_state_percent": {"Pa 5f": 94, "Ba 5d": 1, "Pa 6d": 1, "Se 4p": 1, "the rest": 2}}, "structure": {"cell": {"a": 6.448, "b": 6.707, "c": 8.811, "beta": 109.61}, "sites": [["Ba", "2e", 0.232, 0.25, 0.052], ["Cu", "2e", 0.7771, 0.25, 0.6731], ["Pa", "2e", 0.2384, 0.25, 0.5602], ["Se", "2e", 0.5436, 0.25, 0.4057], ["Se", "2e", 0.5886, 0.25, 0.8618], ["Se", "4f", 0.0342, 0.5171, 0.7137]], "relaxed_in": "r²SCAN+rVV10", "starting_structure": "a calculated one from the Alexandria database"}, "ground_state": {"method": "r²SCAN+rVV10", "program": "our DFT code", "energy_above_hull_meV_per_atom": 10, "magnetic_order": "none"}, "notes_on_the_results": {"notes": ["Part of Pa 6d lies far down, among the s bands, which pull its lower mark down to −13.1 eV, and can pull its centre too, which comes out at −4.79 eV, so neither is given as a value.", "The highest energy at which Ba 5p holds most of the states is −13.41 eV, with no empty range between that and the next filled states."]}, "run_times": {"this_property": ["Our DFT code, r²SCAN+rVV10 single point with density of states, 2 runs (14 atoms, 100 k-points, 567-point k-mesh for the density of states): 34 to 64 s each on 16 vCPUs.", "Of these, the runs added for the analysis of the shells (methods run: r²SCAN+rVV10) used 17 vCPU-minutes.", "Of these, the runs added for the analysis of the band edges (methods run: r²SCAN+rVV10) used 9.1 vCPU-minutes.", "A calculation may also rest on runs that weren't added for it."]}}